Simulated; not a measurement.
{"formula": "SrLaGaO4", "space_group": "I4mm", "property": "point defect", "of": {"defect": "interstitial H"}, "method": {"name": "HSE06 supercell at one k-point, with the atoms held where r²SCAN left them after a search in PBEsol, and corrected for its size", "program": "VASP 6.6.1, with our DFT code for the band gap and the permittivities, and pydefect 0.10.1 for the correction", "known_error": "Hydrogen's levels were 0.09 eV from measured ones on average in eight semiconductors, though in wide gaps it came out deep where a shallow state is also seen."}, "notes": ["Charges from +1 to −1 were calculated, in a supercell of 63 atoms whose images lie 10.3 Å apart. There, at one mean-value k-point, away from Γ, VASP relaxed eleven defect structures with PBEsol, and then, with r²SCAN, the best at each charge that the defect held. A relaxation stops, often at its first step in the second functional, once it is predicted to gain under 4 meV more in the first or 8 meV in the second, and that gain is counted. One that runs out of steps may have up to 50 meV left. The size correction (after Kumagai and Oba) uses a static permittivity of 21 to 29 by axis.", "Only its likeliest places were calculated, so a lower one may have been missed. Only the nearest neighbours are listed, so longer bonds may be left out.", "The remaining notes are on the crystal's structure and ground state.", "The gap in r²SCAN is typically 20 to 30% too narrow, by our tests."], "caution": "Some of these results are doubtful; see the notes after them.", "structure": {"cell": {"a": 3.849, "c": 12.575}, "sites": [["Sr", "2a", 0, 0, 0], ["La", "2a", 0, 0, 0.2836], ["Ga", "2a", 0, 0, 0.6353], ["O", "2a", 0, 0, 0.4739], ["O", "2a", 0, 0, 0.8068], ["O", "4b", 0, 0.5, 0.147]], "relaxed_in": "r²SCAN", "starting_structure": "a calculated one from the Materials Project"}, "values": {"host_band_gap_eV": 4.79, "stable_charges": [1, -1], "transition_levels": [{"charges": "+1/-1", "above_valence_band_eV": 3.44, "below_conduction_band_eV": 1.35}]}, "ground_state": {"method": "r²SCAN", "program": "our DFT code", "energy_above_hull_meV_per_atom": 0, "magnetic_order": "none"}, "notes_on_the_results": {"notes": ["VASP then ran HSE06 on four of the defect's structures and on the perfect cell, with the atoms held. Those are the states that were stable in r²SCAN or might become so, and the hybrid hasn't tested any other charge. The valence-band top is the perfect cell's highest level, moved by r²SCAN's step from its k-point to the true top, and the gap of 4.8 eV is HSE06's by our DFT code.", "As the Fermi level rises through the gap, the defect's charge goes from +1 to −1. (+1/−1) lies 3.44 eV above the valence-band top and 1.35 eV below the conduction-band bottom. It takes more than one electron at once (negative U), and there the charge 0 lies 1.33 eV higher by a hydrogen-like estimate.", "Counting from the valence-band top, the study from r²SCAN's energies, in the same gap, has (+1/−1) at 3.36 eV.", "At a charge of +1, it has 1 O at 0.97 Å. At a charge of −1, it has 2 La at 2.25 Å, 2 Sr at 2.41 Å and 4 O at 2.49 Å.", "Much of the conduction-band bottom lies on La, whose 4f levels r²SCAN misplaces, so the defect's levels are less sure than usual.", "HSE06 often makes so wide a gap too narrow, by a few tenths of an eV or, in the widest, by over 2 eV, so levels may lie further from one edge or both than is given, and one just inside the true gap may be missed."]}, "run_times": {"this_property": ["Our DFT code, r²SCAN single point (7 atoms, 100 k-points): 5 s on 4 vCPUs (Intel Xeon).", "Our DFT code, HSE06 single point with band energies (7 atoms, 75 k-points, bands at 4 k-points): 23 s on 16 vCPUs (Intel Xeon).", "Our DFT code, r²SCAN single point with band energies (7 atoms, 243 k-points, bands at 4 k-points): 5 s on 4 vCPUs (Intel Xeon).", "Our DFT code, r²SCAN DFPT Γ-point phonons, permittivity and Born charges with their ground state (7 atoms, 100 k-points, further k-points of its own for the field's response): 29 s on 4 vCPUs (AMD EPYC).", "pydefect, finite-size charge corrections, 19 runs: 2 to 4 s each on 4 vCPUs, summing to 48 s.", "Its runs, timed or not, include those on the perfect crystal, and the semilocal search for the defect's structures."]}}